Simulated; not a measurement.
{"material": "amorphous SiO₂/largely crystalline HfO₂ with an oxide layer of 75% La and 25% Ac", "family": "dipole layers between amorphous silica and largely crystalline hafnia", "design": {"dopant": "Ac", "codopant": "La", "share": 75}, "added_cations_1e14_per_cm2": {"Ac": 1.81, "La": 5.44}, "method": "Learned potentials made this structure. NEP89 quenched the two films, and PET-MAD relaxed them, and then, with every mass set to 25 u, melted the middle of the stack at 5000 K, held it at 3200 K for 4.5 ps, cooled it to 1400 K in 9 ps and then to 100 K, and relaxed it. r²SCAN at 500 eV (PAW, Γ point, dipole correction) then relaxed it for up to 12 steps, towards 0.12 eV/Å. Atoms tagged 0 stayed where the potentials put them, and those tagged 2 moved as one body. The undoped stacks' and crystalline oxides' values were calculated beforehand in the DFT code, with the same PAW files. A threshold shift is the vacuum step of a blank, which is the same stack with a layer of HfO₂, less this stack's.", "check_against_measurements": "This method missed its check: for six elements, differences between mean shifts were 0.32 V off, where 0.25 was allowed and predicting no change gives 0.44. That supports a large change's direction, and not its size. The other quantities are unchecked. No measured shift was compared for Ac.", "limits": "There is no silicon channel, gate metal or fixed charge, and the layer was put at the interface by hand. The potentials have no explicit long-range electrostatics. PET-MAD's energies favour large dipoles more than r²SCAN's do, so it probably exaggerates differences between layers. The slab's free faces can set its gap. The melt's height is fixed by an assumed volume for each oxide, which the added thickness mostly repeats.", "note": "This is one small glass. Its step scatters from glass to glass by 0.6 to 1.2 V, depending on the layer, so only the mean of many is a prediction. A state's shares are as the DFT code divides it among the atoms, and another division would give other shares.", "zero_of_the_shifts": "The blank only adds HfO₂ to HfO₂, which should shift nothing, yet its vacuum step lies 0.26 ± 0.05 V from that of the stack with no layer, for an unknown cause. So the zero of these shifts is unsure by about that much, and those from the blank were mostly more negative than the measured ones.", "threshold_shift_of_all_cells_V": {"mean": -0.598, "standard_error": 0.068, "cells": 128, "mean_from_the_stack_with_no_layer": -0.333}, "r2SCAN": {"vacuum_step_hafnia_less_silica_eV": -0.208, "slab_gap_eV": 4.023, "highest_filled_state_shares": {"O": 0.94, "Si": 0.0, "Hf": 0.04, "La": 0.01, "Ac": 0.0}, "lowest_empty_state_shares": {"O": 0.63, "Si": 0.33, "Hf": 0.0, "La": 0.03, "Ac": 0.01}, "threshold_shift_V": -1.437, "largest_force_left_eV_per_angstrom": 0.543, "dopants": {"Ac": {"effective_coordination_number": 5.02, "oxygen_bond_angstrom": 2.51, "share_of_its_oxygens_on_Si": 0.4, "share_of_its_oxygens_on_Hf": 0.5}, "La": {"effective_coordination_number": 5.32, "oxygen_bond_angstrom": 2.435, "share_of_its_oxygens_on_Si": 0.34, "share_of_its_oxygens_on_Hf": 0.66}}, "Si_O_Si_bridges": 42, "oxygens_on_one_Si": 11, "O_O_bonds": 0}, "structure_from_the_learned_potentials": {"cell_angstrom": [10.5, 10.5, 30.0], "elements": "O O O O O O Si Si Si O O O Si O Si Si Si Si O O O O O Si O O O Si O O Si O O O Si O O O Si O O Si O O O O O Si Si O Si O O O O O Si O O Si O Si O Si Si Si O O Si O O O O Hf Hf O Hf Hf O O Hf O O O Hf O O O O O O O Hf O Hf O O O O O Hf Hf O O O Hf Hf Hf O Hf O Hf O O O Hf O Hf O O O O O Hf O O O O O Hf O O Hf O Hf O O O Hf O O Hf Hf O La La Ac O O La O La O O O O O La O Ac O O O La", "tags": "11001100000011010001100001110101101101101100000100001011100001010101011112222112122221212122212121222122211211112112121221211112221211111111221211111111111111111111", "positions_angstrom": [[0.384, 5.158, 12.425], [2.589, 5.128, 13.709], [2.245, 6.961, 6.159], [9.739, 0.756, 5.372], [1.017, 9.969, 12.573], [6.636, 10.085, 10.5], [4.377, 3.445, 6.94], [8.325, 4.834, 6.721], [2.793, 5.748, 7.088], [3.972, 4.904, 6.308], [1.731, 2.239, 9.011], [9.006, 8.667, 5.7], [2.286, 9.024, 15.109], [3.922, 7.909, 10.745], [6.05, 4.673, 8.949], [7.859, 0.267, 11.25], [5.438, 9.182, 6.777], [8.047, 7.608, 6.497], [8.058, 1.578, 7.143], [2.024, 3.248, 11.718], [4.976, 6.078, 13.994], [2.16, 9.079, 7.91], [0.265, 2.458, 6.949], [9.608, 6.411, 8.732], [4.755, 3.789, 8.501], [6.725, 3.944, 10.187], [2.621, 8.873, 16.7], [0.26, 10.285, 11.224], [3.973, 8.956, 6.102], [8.547, 4.223, 11.965], [6.451, 1.424, 7.021], [8.053, 1.808, 10.774], [0.944, 3.126, 14.211], [10.213, 9.863, 7.58], [9.854, 4.87, 11.236], [10.499, 3.815, 10.189], [1.187, 9.284, 5.502], [5.645, 6.169, 9.493], [6.564, 1.417, 13.598], [9.506, 5.06, 7.834], [9.41, 6.128, 10.313], [1.498, 4.112, 13.073], [5.422, 9.258, 8.42], [1.712, 4.614, 7.559], [3.032, 2.526, 6.827], [6.487, 8.022, 6.37], [5.645, 2.652, 6.309], [4.321, 7.065, 9.53], [9.346, 2.083, 6.283], [3.34, 6.514, 8.4], [2.411, 8.58, 6.374], [6.914, 4.845, 7.568], [9.183, 9.878, 11.18], [8.411, 7.38, 8.106], [0.326, 1.376, 10.993], [0.891, 9.463, 10.012], [1.118, 2.667, 10.473], [0.404, 7.352, 8.503], [8.251, 6.157, 5.784], [1.647, 2.975, 7.582], [6.047, 0.08, 6.217], [3.462, 6.289, 14.457], [5.942, 1.275, 8.554], [7.458, 3.18, 11.38], [10.173, 9.781, 5.959], [5.422, 0.041, 9.489], [8.738, 3.546, 5.799], [4.145, 0.329, 10.363], [0.667, 8.96, 8.524], [6.554, 2.824, 12.69], [2.994, 7.868, 14.098], [3.208, 6.25, 16.069], [5.722, 2.704, 18.915], [2.157, 4.305, 23.095], [9.154, 4.299, 23.101], [0.405, 0.164, 22.803], [0.41, 6.889, 24.196], [5.495, 4.605, 18.109], [7.259, 4.937, 19.115], [7.408, 5.414, 22.816], [7.294, 7.934, 16.568], [7.408, 0.165, 22.81], [5.659, 5.745, 24.627], [0.389, 2.886, 22.612], [3.906, 1.636, 24.196], [5.078, 6.89, 19.323], [2.155, 0.496, 24.613], [9.112, 4.205, 20.925], [5.654, 2.933, 24.581], [3.971, 9.306, 18.853], [2.165, 8.189, 24.559], [3.924, 8.138, 22.608], [0.401, 1.637, 24.195], [3.556, 1.156, 19.758], [3.915, 6.891, 24.196], [2.747, 1.284, 17.151], [9.161, 8.186, 24.573], [0.796, 1.227, 19.34], [2.161, 5.749, 24.619], [2.149, 2.935, 24.562], [5.66, 9.55, 23.092], [9.262, 4.884, 18.608], [9.157, 0.491, 24.621], [3.91, 0.165, 22.801], [5.665, 8.187, 24.571], [0.47, 8.154, 20.461], [4.176, 7.572, 17.385], [5.66, 4.3, 23.104], [3.624, 4.357, 18.911], [5.395, 0.192, 19.765], [2.207, 3.809, 21.006], [0.005, 2.626, 20.517], [5.652, 0.49, 24.619], [9.173, 8.9, 20.806], [2.151, 9.338, 20.836], [7.404, 1.637, 24.203], [5.473, 8.887, 16.456], [9.156, 9.55, 23.094], [5.112, 0.783, 13.696], [9.163, 5.743, 24.625], [3.914, 2.886, 22.615], [5.849, 6.301, 16.905], [3.912, 5.413, 22.811], [1.945, 5.353, 19.634], [10.264, 1.301, 16.494], [8.86, 1.51, 20.702], [5.59, 9.067, 20.933], [9.148, 2.934, 24.579], [7.402, 2.884, 22.618], [2.158, 9.555, 23.088], [8.342, 7.24, 18.17], [0.406, 5.411, 22.81], [7.342, 2.96, 20.379], [2.809, 10.415, 14.557], [3.704, 7.936, 20.474], [2.579, 7.044, 18.657], [2.182, 6.688, 21.106], [5.834, 1.576, 21.074], [2.228, 0.02, 18.58], [5.67, 4.225, 21.036], [0.404, 8.136, 22.61], [7.412, 6.891, 24.203], [4.144, 2.956, 20.497], [7.414, 8.135, 22.613], [3.499, 9.845, 12.345], [7.294, 7.24, 20.348], [9.763, 0.141, 14.598], [5.511, 3.65, 16.372], [0.625, 3.933, 18.965], [9.087, 0.384, 18.425], [8.745, 9.356, 16.373], [6.669, 4.976, 14.824], [7.225, 1.642, 15.033], [0.678, 8.759, 15.078], [7.918, 6.842, 15.126], [8.783, 2.89, 18.66], [0.023, 6.406, 19.484], [1.115, 3.023, 16.586], [0.536, 9.177, 18.632], [5.07, 0.988, 16.305], [6.699, 0.113, 18.326], [7.606, 0.362, 12.861], [10.073, 5.148, 16.842], [0.152, 7.482, 16.967]]}, "structure_after_r2SCAN": {"cell_angstrom": [10.5, 10.5, 30.0], "elements": "O O O O O O Si Si Si O O O Si O Si Si Si Si O O O O O Si O O O Si O O Si O O O Si O O O Si O O Si O O O O O Si Si O Si O O O O O Si O O Si O Si O Si Si Si O O Si O O O O Hf Hf O Hf Hf O O Hf O O O Hf O O O O O O O Hf O Hf O O O O O Hf Hf O O O Hf Hf Hf O Hf O Hf O O O Hf O Hf O O O O O Hf O O O O O Hf O O Hf O Hf O O O Hf O O Hf Hf O La La Ac O O La O La O O O O O La O Ac O O O La", "tags": "11001100000011010001100001110101101101101100000100001011100001010101011112222112122221212122212121222122211211112112121221211112221211111111221211111111111111111111", "positions_angstrom": [[0.391, 5.065, 12.463], [2.824, 5.398, 13.288], [2.245, 6.961, 6.159], [9.739, 0.756, 5.372], [1.281, 9.67, 12.51], [7.107, 10.008, 10.174], [4.377, 3.445, 6.94], [8.325, 4.834, 6.721], [2.793, 5.748, 7.088], [3.972, 4.904, 6.308], [1.731, 2.239, 9.011], [9.006, 8.667, 5.7], [2.514, 8.698, 15.2], [3.888, 7.88, 10.79], [6.05, 4.673, 8.949], [7.955, 0.242, 11.321], [5.438, 9.182, 6.777], [8.047, 7.608, 6.497], [8.058, 1.578, 7.143], [2.21, 3.446, 11.516], [5.334, 5.8, 13.941], [2.16, 9.079, 7.91], [0.265, 2.458, 6.949], [9.608, 6.411, 8.732], [4.755, 3.789, 8.501], [6.786, 3.882, 10.117], [2.952, 8.506, 16.769], [0.437, 10.271, 11.322], [3.973, 8.956, 6.102], [8.493, 4.243, 11.993], [6.451, 1.424, 7.021], [8.186, 1.798, 10.909], [1.554, 3.18, 14.15], [10.213, 9.863, 7.58], [9.851, 4.813, 11.278], [10.434, 3.694, 10.251], [1.187, 9.284, 5.502], [5.624, 6.14, 9.523], [6.498, 1.407, 13.61], [9.506, 5.06, 7.834], [9.468, 6.077, 10.312], [1.759, 4.222, 12.944], [5.422, 9.258, 8.42], [1.712, 4.614, 7.559], [3.032, 2.526, 6.827], [6.487, 8.022, 6.37], [5.645, 2.652, 6.309], [4.277, 7.0, 9.603], [9.346, 2.083, 6.283], [3.34, 6.514, 8.4], [2.411, 8.58, 6.374], [6.914, 4.845, 7.568], [9.358, 9.996, 11.621], [8.411, 7.38, 8.106], [0.65, 1.36, 11.209], [0.778, 9.525, 9.968], [1.196, 2.69, 10.49], [0.404, 7.352, 8.503], [8.251, 6.157, 5.784], [1.647, 2.975, 7.582], [6.047, 0.08, 6.217], [3.83, 6.184, 14.301], [5.942, 1.275, 8.554], [7.449, 3.158, 11.384], [10.173, 9.781, 5.959], [5.673, -0.022, 9.516], [8.738, 3.546, 5.799], [4.601, 0.251, 10.629], [0.667, 8.96, 8.524], [6.458, 2.761, 12.61], [3.537, 7.841, 14.156], [3.48, 5.973, 15.886], [6.203, 2.208, 18.917], [2.638, 3.496, 23.174], [9.635, 3.49, 23.18], [0.886, -0.645, 22.883], [0.891, 6.08, 24.276], [5.932, 4.236, 18.4], [7.778, 4.43, 19.277], [7.889, 4.605, 22.896], [7.654, 7.475, 16.63], [7.889, -0.644, 22.889], [6.14, 4.936, 24.707], [0.87, 2.076, 22.692], [4.387, 0.827, 24.275], [5.437, 6.094, 19.446], [2.636, -0.313, 24.692], [9.627, 3.394, 20.969], [6.134, 2.124, 24.66], [4.362, 8.541, 18.954], [2.646, 7.38, 24.639], [4.405, 7.329, 22.687], [0.882, 0.828, 24.274], [4.107, 0.456, 19.707], [4.396, 6.082, 24.275], [3.209, 0.813, 17.244], [9.641, 7.377, 24.652], [1.288, 0.513, 19.393], [2.642, 4.94, 24.698], [2.629, 2.126, 24.642], [6.141, 8.742, 23.171], [9.726, 4.099, 18.656], [9.637, -0.318, 24.7], [4.39, -0.644, 22.881], [6.146, 7.378, 24.65], [0.937, 7.453, 20.511], [4.529, 7.057, 17.348], [6.14, 3.491, 23.183], [4.062, 3.667, 19.064], [5.854, -0.611, 19.857], [2.628, 3.032, 21.069], [0.58, 1.883, 20.634], [6.132, -0.319, 24.698], [9.667, 8.205, 20.951], [2.631, 8.57, 20.977], [7.885, 0.828, 24.282], [5.817, 8.362, 16.53], [9.636, 8.741, 23.173], [5.046, 0.861, 13.98], [9.644, 4.934, 24.704], [4.395, 2.077, 22.694], [6.215, 5.846, 17.046], [4.393, 4.604, 22.89], [2.357, 4.628, 19.64], [10.644, 0.752, 16.405], [9.369, 0.82, 20.646], [6.057, 8.285, 21.024], [9.628, 2.125, 24.658], [7.883, 2.075, 22.697], [2.639, 8.746, 23.167], [8.762, 6.85, 18.205], [0.887, 4.602, 22.89], [7.833, 2.236, 20.392], [2.53, 10.197, 14.657], [4.172, 7.185, 20.587], [2.892, 6.243, 18.523], [2.657, 5.924, 21.11], [6.317, 0.858, 21.035], [2.719, -0.589, 18.535], [6.134, 3.481, 21.107], [0.885, 7.327, 22.69], [7.893, 6.082, 24.282], [4.61, 2.246, 20.544], [7.895, 7.326, 22.692], [3.681, 9.844, 12.571], [7.879, 6.625, 20.371], [10.103, -0.536, 14.54], [5.74, 3.383, 16.585], [1.048, 3.165, 19.008], [9.59, -0.237, 18.402], [9.038, 8.932, 16.359], [6.93, 4.552, 14.903], [7.36, 1.799, 14.905], [1.016, 8.051, 15.104], [8.231, 6.366, 15.178], [8.989, 2.23, 18.55], [0.384, 5.692, 19.6], [1.597, 2.383, 16.387], [1.001, 8.486, 18.72], [5.702, 0.966, 16.715], [7.167, -0.479, 18.463], [7.295, 0.196, 12.808], [10.529, 4.505, 16.918], [0.64, 6.79, 17.042]]}, "run_times": ["melt and quench of 2 cells with the learned potential PET-MAD, 64 runs (164 atoms): 1,995 to 6,386 s each on 4 vCPUs (AMD EPYC, Intel Xeon).", "r²SCAN relaxation, 128 runs (164 atoms): 280 to 3,078 s each on 16 vCPUs (AMD EPYC, Intel Xeon).", "HSE06 single point, 4 runs (164 atoms): 790 to 1,304 s each on 16 vCPUs (AMD EPYC, Intel Xeon)."]}